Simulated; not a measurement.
{"material": "amorphous SiO₂/largely crystalline HfO₂ with an oxide layer of 50% Dy and 50% Li", "family": "dipole layers between amorphous silica and largely crystalline hafnia", "design": {"dopant": "Li", "codopant": "Dy", "share": 50}, "added_cations_1e14_per_cm2": {"Dy": 3.63, "Li": 3.63}, "method": "Learned potentials made this structure. NEP89 quenched the two films, and PET-MAD relaxed them, and then, with every mass set to 25 u, melted the middle of the stack at 5000 K, held it at 3200 K for 4.5 ps, cooled it to 1400 K in 9 ps and then to 100 K, and relaxed it. r²SCAN in our DFT code at 500 eV (PAW, Γ point, dipole correction) then relaxed it for up to 12 steps, towards 0.12 eV/Å. Atoms tagged 0 stayed where the potentials put them, and those tagged 2 moved as one body. The undoped stacks' and crystalline oxides' values were calculated beforehand in our DFT code, with the same PAW files. A threshold shift is the vacuum step of a blank, which is the same stack with a layer of HfO₂, less this stack's. The learned potential is poor for open 4f shells, so it melted Y in place of Dy, and only the DFT relaxation tells the two apart. There Dy is trivalent, with its 4f electrons held in the core, so their levels are left out of the gap.", "check_against_measurements": "This method missed its check: for six elements, differences between mean shifts were 0.32 V off, where 0.25 was allowed and predicting no change gives 0.44. That supports a large change's direction, and not its size. The other quantities are unchecked. Measured with Dy alone, in other stacks: about −0.25 V from a 1 nm cap, of which an unknown share reached the interface (Van Elshocht et al., Journal of Vacuum Science and Technology B 27, 209, 2009). No measured shift was compared for Li.", "limits": "There is no silicon channel, gate metal or fixed charge, and the layer was put at the interface by hand. The potentials have no explicit long-range electrostatics. PET-MAD's energies favour large dipoles more than r²SCAN's do, so it probably exaggerates differences between layers. The slab's free faces can set its gap. The melt's height is fixed by an assumed volume for each oxide, which the added thickness mostly repeats.", "note": "This is one small glass. Its step scatters from glass to glass by 0.6 to 1.2 V, depending on the layer, so only the mean of many is a prediction. A state's shares are as our DFT code divides it among the atoms, and another division would give other shares.", "caution": "Some of these results are doubtful; see the notes after them.", "zero_of_the_shifts": "The blank only adds HfO₂ to HfO₂, which should shift nothing, yet its vacuum step lies 0.26 ± 0.05 V from that of the stack with no layer, for an unknown cause. So the zero of these shifts is unsure by about that much, and those from the blank were mostly more negative than the measured ones.", "threshold_shift_of_all_cells_V": {"mean": -0.614, "standard_error": 0.071, "cells": 128, "mean_from_the_stack_with_no_layer": -0.349}, "r2SCAN": {"vacuum_step_hafnia_less_silica_eV": 0.318, "slab_gap_eV": 3.847, "highest_filled_state_shares": {"O": 0.95, "Si": 0.0, "Hf": 0.05, "Dy": 0.0, "Li": 0.0}, "lowest_empty_state_shares": {"O": 0.64, "Si": 0.3, "Hf": 0.01, "Dy": 0.02, "Li": 0.03}, "threshold_shift_V": -2.159, "largest_force_left_eV_per_angstrom": 0.08, "dopants": {"Dy": {"effective_coordination_number": 5.15, "oxygen_bond_angstrom": 2.24, "share_of_its_oxygens_on_Si": 0.5, "share_of_its_oxygens_on_Hf": 0.59}, "Li": {"effective_coordination_number": 2.94, "oxygen_bond_angstrom": 1.909, "share_of_its_oxygens_on_Si": 0.54, "share_of_its_oxygens_on_Hf": 0.46}}, "Si_O_Si_bridges": 42, "oxygens_on_one_Si": 12, "O_O_bonds": 0}, "structure_from_the_learned_potentials": {"cell_angstrom": [10.5, 10.5, 28.0], "elements": "O Si O Si O O Si Si O Si O Si O O O O Si O O O O Si Si O O O Si O O O O O Si O O O O Si O O O O Si O O Si Si Si O O O Si O O Si O O O O O O Si Si O O O O O Si Si Si Si O Hf O O Hf O O O Hf Hf O O O Hf O Hf O Hf O O Hf O O O O Hf O O O O O Hf Hf O O Hf Hf O O Hf Hf O Hf O O Hf O O O O O O O O Hf O Hf O Hf O O O O O O Hf O O O Hf Hf Hf Dy Li Li Li O Dy O O Dy O O O O Li Dy O", "tags": "0011100001111100010101111001100101010111011010111111001101100000000000111122222221121211112122221211111121212222222221211112222111221212111121111111111111111111", "positions_angstrom": [[10.264, 2.8, 5.418], [2.263, 7.018, 6.962], [1.623, 5.8, 10.646], [7.478, 10.325, 12.091], [3.891, 6.813, 10.777], [3.798, 2.827, 8.207], [10.419, 5.594, 7.458], [8.931, 3.667, 5.927], [3.517, 6.931, 5.959], [5.326, 6.164, 11.224], [5.11, 1.515, 10.052], [3.651, 2.141, 9.684], [7.024, 3.804, 13.301], [4.735, 9.457, 10.684], [2.628, 7.058, 8.543], [5.298, 7.05, 7.783], [6.586, 6.3, 8.375], [8.744, 9.522, 12.583], [7.691, 7.498, 8.44], [9.295, 6.826, 10.742], [1.378, 5.684, 6.779], [9.525, 5.388, 15.395], [5.058, 8.823, 12.18], [9.192, 2.291, 9.872], [0.41, 0.662, 10.976], [4.754, 1.205, 6.266], [3.985, 2.627, 6.603], [7.129, 10.241, 10.464], [0.697, 3.432, 10.916], [5.816, 10.239, 8.236], [1.142, 0.468, 6.048], [6.12, 9.856, 12.944], [9.658, 3.0, 8.488], [9.5, 2.553, 12.586], [2.437, 2.69, 6.054], [2.235, 4.398, 12.844], [10.167, 6.987, 8.234], [5.369, 4.008, 13.602], [3.232, 3.431, 10.567], [3.741, 8.75, 13.027], [7.506, 3.908, 5.14], [5.957, 7.462, 11.996], [5.643, 10.494, 9.842], [3.308, 9.922, 7.358], [7.93, 1.692, 14.672], [5.055, 7.336, 6.196], [1.428, 10.238, 9.992], [9.117, 7.683, 9.336], [6.195, 5.772, 9.891], [7.333, 1.426, 12.212], [9.467, 9.174, 9.632], [2.062, 4.279, 11.301], [1.452, 8.335, 6.454], [1.031, 9.946, 8.455], [2.468, 7.166, 10.14], [2.652, 0.85, 9.87], [5.306, 8.948, 5.972], [1.804, 8.667, 10.579], [5.062, 4.948, 12.251], [5.923, 6.235, 5.33], [10.247, 4.506, 8.64], [1.723, 9.815, 7.033], [6.281, 4.722, 5.902], [6.855, 5.044, 7.391], [4.933, 3.802, 5.974], [8.547, 2.899, 7.31], [9.44, 5.187, 6.237], [0.447, 2.175, 7.903], [0.943, 2.064, 6.333], [4.836, 10.209, 6.931], [10.235, 2.153, 11.195], [7.968, 2.483, 13.27], [8.2, 4.49, 15.514], [2.614, 8.907, 14.702], [0.759, 6.515, 22.796], [0.754, 8.956, 22.858], [9.509, 2.568, 22.435], [2.505, 6.564, 20.837], [4.255, 6.514, 22.794], [2.506, 1.316, 20.853], [2.505, 7.81, 22.426], [4.313, 4.203, 17.358], [2.506, 2.948, 16.979], [9.505, 9.289, 21.044], [2.561, 5.482, 17.034], [6.008, 2.568, 22.435], [4.386, 0.181, 19.175], [6.0, 1.609, 18.717], [9.307, 8.3, 17.164], [2.519, 6.808, 18.633], [6.003, 6.568, 20.837], [9.705, 5.726, 17.056], [0.758, 5.151, 21.319], [2.506, 4.034, 21.038], [7.757, 8.957, 22.86], [0.756, 3.713, 22.854], [7.723, 0.197, 19.251], [9.506, 7.812, 22.428], [7.698, 2.706, 18.921], [7.744, 7.97, 19.119], [6.072, 8.303, 17.214], [5.979, 5.462, 17.288], [4.273, 2.757, 18.856], [9.525, 6.92, 18.706], [4.256, 10.403, 21.336], [0.674, 0.246, 19.192], [9.509, 6.564, 20.841], [0.816, 4.15, 17.473], [7.757, 10.404, 21.338], [6.008, 4.039, 21.04], [7.758, 1.271, 22.812], [2.507, 2.566, 22.436], [0.756, 10.403, 21.336], [9.51, 4.034, 21.036], [7.76, 5.151, 21.317], [0.76, 1.269, 22.812], [4.254, 8.955, 22.856], [9.521, 1.632, 18.781], [4.258, 1.269, 22.811], [5.975, 2.937, 16.975], [4.192, 5.395, 19.112], [9.556, 3.069, 17.257], [0.825, 2.739, 18.966], [6.007, 9.293, 21.048], [7.76, 3.713, 22.85], [6.007, 1.32, 20.853], [6.006, 7.811, 22.426], [4.18, 7.953, 18.852], [7.743, 9.426, 17.685], [9.284, 0.399, 17.183], [4.256, 5.15, 21.319], [2.505, 9.289, 21.045], [7.854, 5.439, 19.075], [9.507, 1.315, 20.855], [1.534, 7.376, 13.909], [7.754, 6.516, 22.79], [0.847, 7.915, 18.758], [2.52, 1.627, 18.779], [0.795, 5.404, 19.118], [2.6, 0.259, 17.383], [4.256, 3.712, 22.852], [7.642, 4.159, 17.41], [4.316, 9.496, 17.428], [5.993, 6.861, 18.723], [0.66, 9.565, 17.252], [10.266, 5.311, 10.399], [2.452, 1.181, 15.745], [9.3, 1.743, 15.849], [1.25, 10.203, 15.075], [9.987, 7.758, 12.697], [4.196, 10.094, 15.408], [9.395, 6.51, 14.274], [5.815, 0.958, 14.881], [4.58, 4.758, 14.868], [4.868, 2.47, 13.765], [2.733, 8.193, 16.651], [0.472, 4.561, 15.335], [8.632, 0.163, 9.393], [2.382, 5.476, 14.624], [6.121, 0.309, 17.12]]}, "structure_after_r2SCAN": {"cell_angstrom": [10.5, 10.5, 28.0], "elements": "O Si O Si O O Si Si O Si O Si O O O O Si O O O O Si Si O O O Si O O O O O Si O O O O Si O O O O Si O O Si Si Si O O O Si O O Si O O O O O O Si Si O O O O O Si Si Si Si O Hf O O Hf O O O Hf Hf O O O Hf O Hf O Hf O O Hf O O O O Hf O O O O O Hf Hf O O Hf Hf O O Hf Hf O Hf O O Hf O O O O O O O O Hf O Hf O Hf O O O O O O Hf O O O Hf Hf Hf Dy Li Li Li O Dy O O Dy O O O O Li Dy O", "tags": "0011100001111100010101111001100101010111011010111111001101100000000000111122222221121211112122221211111121212222222221211112222111221212111121111111111111111111", "positions_angstrom": [[10.264, 2.8, 5.418], [2.263, 7.018, 6.962], [1.737, 5.849, 10.651], [7.579, 10.542, 12.055], [4.04, 6.96, 10.639], [3.798, 2.827, 8.207], [10.419, 5.594, 7.458], [8.931, 3.667, 5.927], [3.517, 6.931, 5.959], [5.418, 6.234, 11.12], [5.196, 1.589, 10.029], [3.728, 2.182, 9.692], [6.937, 3.941, 13.131], [4.897, 9.544, 10.724], [2.628, 7.058, 8.543], [5.298, 7.05, 7.783], [6.586, 6.3, 8.375], [8.949, 9.936, 12.501], [7.691, 7.498, 8.44], [9.222, 6.598, 10.686], [1.378, 5.684, 6.779], [9.662, 5.715, 14.95], [5.308, 8.782, 12.139], [9.243, 2.308, 9.881], [0.479, 0.707, 10.898], [4.754, 1.205, 6.266], [3.985, 2.627, 6.603], [7.275, 10.456, 10.413], [0.814, 3.458, 10.903], [5.816, 10.239, 8.236], [1.142, 0.468, 6.048], [6.317, 9.859, 12.878], [9.658, 3.0, 8.488], [9.518, 2.682, 12.489], [2.437, 2.69, 6.054], [2.346, 4.504, 12.841], [10.167, 6.987, 8.234], [5.313, 4.151, 13.452], [3.321, 3.46, 10.577], [4.072, 8.411, 13.03], [7.506, 3.908, 5.14], [6.23, 7.48, 11.782], [5.754, 10.579, 9.829], [3.308, 9.922, 7.358], [8.063, 1.946, 14.621], [5.055, 7.336, 6.196], [1.537, 10.279, 9.963], [9.102, 7.544, 9.377], [6.231, 5.684, 9.831], [7.232, 1.599, 12.316], [9.551, 8.958, 9.911], [2.168, 4.33, 11.311], [1.452, 8.335, 6.454], [1.031, 9.946, 8.455], [2.556, 7.215, 10.133], [2.752, 0.87, 9.841], [5.306, 8.948, 5.972], [1.925, 8.736, 10.553], [4.976, 5.096, 12.138], [5.923, 6.235, 5.33], [10.247, 4.506, 8.64], [1.723, 9.815, 7.033], [6.281, 4.722, 5.902], [6.855, 5.044, 7.391], [4.933, 3.802, 5.974], [8.547, 2.899, 7.31], [9.44, 5.187, 6.237], [0.447, 2.175, 7.903], [0.943, 2.064, 6.333], [4.836, 10.209, 6.931], [10.318, 2.209, 11.169], [8.024, 2.738, 13.24], [8.505, 4.598, 14.939], [2.682, 9.274, 14.314], [0.968, 6.885, 22.32], [0.963, 9.327, 22.381], [9.717, 2.939, 21.958], [2.714, 6.934, 20.361], [4.463, 6.884, 22.318], [2.715, 1.687, 20.377], [2.714, 8.18, 21.95], [4.54, 4.54, 16.885], [2.687, 3.283, 16.545], [9.714, 9.659, 20.568], [2.758, 5.83, 16.606], [6.216, 2.939, 21.959], [4.59, 0.528, 18.708], [6.207, 1.961, 18.248], [9.508, 8.612, 16.702], [2.694, 7.152, 18.197], [6.211, 6.938, 20.36], [9.625, 5.992, 16.619], [0.967, 5.522, 20.843], [2.714, 4.405, 20.562], [7.965, 9.327, 22.383], [0.965, 4.084, 22.377], [7.913, 0.55, 18.767], [9.714, 8.183, 21.951], [7.926, 3.061, 18.411], [7.937, 8.326, 18.657], [6.265, 8.618, 16.744], [6.245, 5.778, 16.808], [4.484, 3.098, 18.394], [9.69, 7.253, 18.244], [4.465, 10.774, 20.859], [0.899, 0.6, 18.72], [9.717, 6.935, 20.364], [1.039, 4.466, 17.036], [7.966, 10.775, 20.861], [6.216, 4.41, 20.564], [7.966, 1.642, 22.336], [2.715, 2.937, 21.959], [0.965, 10.774, 20.86], [9.718, 4.405, 20.56], [7.968, 5.521, 20.84], [0.968, 1.64, 22.336], [4.463, 9.325, 22.379], [9.745, 1.971, 18.314], [4.466, 1.639, 22.334], [6.174, 3.252, 16.5], [4.432, 5.768, 18.634], [9.839, 3.354, 16.769], [1.044, 3.094, 18.551], [6.216, 9.663, 20.572], [7.968, 4.084, 22.374], [6.215, 1.691, 20.377], [6.214, 8.181, 21.95], [4.347, 8.301, 18.346], [7.942, 9.747, 17.216], [9.506, 0.697, 16.76], [4.464, 5.521, 20.842], [2.714, 9.66, 20.568], [8.03, 5.781, 18.639], [9.716, 1.686, 20.378], [1.526, 7.81, 13.447], [7.963, 6.887, 22.314], [1.031, 8.255, 18.308], [2.734, 1.97, 18.311], [0.957, 5.761, 18.626], [2.817, 0.592, 16.914], [4.464, 4.082, 22.375], [7.895, 4.474, 16.917], [4.505, 9.832, 16.983], [6.199, 7.175, 18.24], [0.844, 9.908, 16.832], [10.329, 5.218, 10.473], [2.669, 1.61, 15.253], [9.68, 1.955, 15.408], [1.395, 10.666, 14.647], [10.064, 8.066, 12.317], [4.323, 10.371, 14.939], [9.41, 6.879, 13.907], [5.938, 1.221, 14.531], [4.659, 4.99, 14.709], [4.702, 2.669, 13.593], [2.795, 8.494, 16.15], [0.695, 5.099, 14.958], [8.974, 0.074, 9.57], [2.582, 6.017, 14.31], [6.259, 0.607, 16.679]]}, "notes_on_the_results": {"known_limit": "Where our DFT code holds a lanthanide's 4f shell in the core, it uses pslibrary's PAW files with an added f projector. That projector was set by agreement with VASP, so a repeat in VASP isn't wholly independent. "}, "run_times": ["melt and quench of 2 cells with the learned potential PET-MAD, 64 runs (160 atoms): 2,082 to 7,195 s each on 4 vCPUs (AMD EPYC, Intel Xeon).", "r²SCAN relaxation in our DFT code, 128 runs (160 atoms): 103 to 866 s each on 16 vCPUs (AMD EPYC, Intel Xeon).", "HSE06 single point in our DFT code, 4 runs (160 atoms): 633 to 886 s each on 16 vCPUs (AMD EPYC, Intel Xeon)."]}